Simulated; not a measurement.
{"formula": "Sr2P2O7", "space_group": "C2/m", "property": "relaxed structure and formation energy", "method": {"name": "r²SCAN", "program": "dft", "known_error": "On oxides and halides in our tests, it missed measured formation enthalpies by 0.07 eV per atom and volumes by 1% on average. Its competing phases and elements may have used any of our builds. Put on one zero, their energies agreed within 0.13 meV per atom in nine of ten, but about one magnetic run in fifty ended in another state."}, "notes": ["A learned potential took the relaxation's first steps, and DFT finished it. No distortion of lower symmetry was looked for, except any that an order of spins or orbitals brings, so the crystal may be unstable against one.", "The hull is built from a list of measured and predicted phases of these elements, in the same method. Most of those were relaxed by a learned potential and then loosely by DFT, which in a few left the potential's cell as it was.", "A label such as O1 counts that element's sites, in the structure's order.", "The formation energy is relative to fcc Sr (ferromagnetic in r²SCAN, unlike the real metal; the moments lower that metal by about 8 meV per Sr atom), black P (measured enthalpies usually start from red P or else from white P, which lies higher) and O₂ molecules.", "The gap in r²SCAN is typically 20 to 30% too narrow, by our tests."], "caution": "Some of these results are doubtful; see the notes after them.", "structure": {"cell": {"a": 7.167, "b": 9.622, "c": 4.771, "beta": 99.68}, "sites": [["Sr", "4g", 0, 0.3064, 0], ["P", "4i", 0.2087, 0, 0.4189], ["O", "2c", 0, 0, 0.5], ["O", "4i", 0.3453, 0, 0.6988], ["O", "8j", 0.2237, 0.132, 0.2476]], "relaxed_in": "r²SCAN", "before_relaxation": {"source": "a calculated one from the Alexandria database", "space_group": "C2/m", "cell": {"a": 7.243, "b": 9.691, "c": 4.822, "beta": 99.73}, "sites": [["Sr", "4g", 0, 0.3071, 0], ["P", "4i", 0.2079, 0, 0.4196], ["O", "2c", 0, 0, 0.5], ["O", "4i", 0.3448, 0, 0.6983], ["O", "8j", 0.2227, 0.1321, 0.2476]]}}, "values": {"formation_energy_eV_per_atom": -2.953, "energy_above_hull_meV_per_atom": 70, "cohesive_energy_eV_per_atom": 5.7, "band_gap_eV": 5.57, "gap_is_direct": false, "least_direct_gap_eV": 5.82, "density_g_per_cm3": 3.58, "volume_Å3_per_atom": 14.74, "magnetic_order": "none", "dimensions_of_bonding": 3, "is_polar": false, "nearest_neighbours_Å": {"P–O": 1.52, "Sr–O": 2.48}, "neighbours": {"Sr": "6 O (2 at 2.48, 2 at 2.50 and 2 at 2.54 Å) [SrO₆ octahedron, angles 78 to 115°]", "P": "4 O (3 at 1.52 and 1 at 1.61 Å)", "O1": "2 P at 1.61 Å (180° apart)", "O2": "1 P at 1.52 Å and 2 Sr at 2.50 Å", "O3": "1 P at 1.52 Å and 2 Sr at 2.48 and 2.54 Å"}, "shortest_distances_of_other_pairs_Å": {"Sr–Sr": 3.73}, "lowest_mixture_of_other_formulas": [{"formula": "Sr3P4O13", "space_group": "P-1", "share_of_atoms": 0.606, "formation_energy_eV_per_atom": -2.894, "structure_is_from": "the Materials Project"}, {"formula": "Sr3(PO4)2", "space_group": "R-3m", "share_of_atoms": 0.394, "formation_energy_eV_per_atom": -3.162, "structure_is_from": "the Materials Project"}], "energy_above_that_mixture_meV_per_atom": 46}, "measured": ["Measured on Sr2P2O7 (α, Pna21): density 3.65 g/cm³ (X-ray).", "Measured on Sr2P2O7 (Pna21): volume 14.42 Å³/atom (diffraction)."], "notes_on_the_results": {"notes": ["In a separate calculation of its elastic constants at 0 K, a strain lowered the structure's energy, so it came out mechanically unstable. These values are for it undistorted.", "Through its 6 O, Sr shares edges with 3 Sr, and corners with 6 P. Through its 4 O, P shares corners with 6 Sr and 1 P (P–O–P 180°).", "The crystal lies 70 meV per atom above another structure of this formula, a measured one (COD 1542122) in space group Pnma. That structure has a formation energy of −3.023 eV per atom and 14.4 Å³ per atom, and is listed with 44 atoms in its primitive cell. On its own mesh of k-points, that structure's gap is 5.9 eV in r²SCAN.", "The relaxed crystal is itself among the listed phases, one built by analogy with a form of Mg₂P₂O₇.", "No moments survive from a start with parallel spins.", "The band gap is indirect, from the zone-boundary point k = (0, 0, 0.5) to Γ. The least direct gap lies at Γ. Here k is in the reciprocal axes of the conventional cell."]}, "run_times": {"relaxation_and_ground_state": ["The learned potential PET-MAD, first guess at the structure, which DFT may not use (11 atoms): 14 s on 4 vCPUs (AMD EPYC).", "r²SCAN single point, 2 runs (11 atoms): 13 s (75 k-points, spin-polarised) and 15 s (240 k-points) on 4 vCPUs (AMD EPYC).", "r²SCAN relaxation (11 atoms, 75 k-points, 6 steps): 14 s on 4 vCPUs (AMD EPYC).", "r²SCAN single point with band energies (11 atoms, 75 k-points, bands at 117 k-points): 10 s on 16 vCPUs (AMD EPYC).", "r²SCAN single point with band energies, 2 runs (11 atoms, 75 k-points): 7 s (bands at 10 k-points) and 9 s (bands at 20 k-points) on 4 vCPUs (AMD EPYC).", "Together these used 7.5 vCPU-minutes."]}}